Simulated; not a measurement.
{"formula": "Fe11O12", "space_group": "P-1", "property": "Bader charges", "method": {"name": "r²SCAN+U (U = 2.5 eV on Fe), with Bader's analysis of the density", "program": "our DFT code", "known_error": "In our tests on over 100 crystals, our DFT code's and VASP's mean charges of an element differed by 0.01 e in the median, and by about 0.3 e at most, in perchlorates, where our DFT code's match a calculation with all the electrons."}, "notes": ["Sites are numbered by element in the order of the structure's list, and are given only where an element's atoms differ by 0.05 e or more.", "A Bader charge is not an oxidation state: in a salt it's usually smaller, and in an alloy it also counts how the atoms share the space.", "Our own script averages the atoms' charges, and gives any maximum of the density on a bond between two like atoms of a non-metal or metalloid to those atoms.", "The remaining notes are on the crystal's structure and ground state.", "In our tests on oxides, the gap in r²SCAN with a U missed measured ones by 0.5 eV on average, and was about as often too wide as too narrow.", "r²SCAN+U can choose the wrong magnetic order, or give one to a crystal that really has none."], "caution": "The crystal's structure or ground state is in some doubt; see the notes after the results.", "structure": {"cell": {"a": 6.153, "b": 6.776, "c": 6.714, "alpha": 72.2, "beta": 63.88, "gamma": 76.33}, "sites": [["Fe", "1a", 0, 0, 0], ["Fe", "2i", 0.0908, 0.3165, 0.1711], ["Fe", "2i", 0.1719, 0.6724, 0.3316], ["Fe", "2i", 0.2678, 0.9974, 0.4784], ["Fe", "2i", 0.3375, 0.3247, 0.6823], ["Fe", "2i", 0.4074, 0.6807, 0.8423], ["O", "2i", 0.0568, 0.6566, 0.0777], ["O", "2i", 0.0848, 0.9947, 0.2646], ["O", "2i", 0.2276, 0.3453, 0.4137], ["O", "2i", 0.2946, 0.6639, 0.5949], ["O", "2i", 0.3824, 0.9866, 0.7466], ["O", "2i", 0.4549, 0.358, 0.9158]], "relaxed_in": "r²SCAN+U (U = 2.5 eV on Fe)", "starting_structure": "a calculated one from the Materials Project"}, "values": {"mean_charges_e": {"Fe": 1.51, "O": -1.39}, "charges_of_unlike_sites_e": {"Fe1": 1.45, "Fe2": 1.43, "Fe3": 1.45, "Fe4": 1.43, "Fe5": 1.45, "Fe6": 1.84, "O1": -1.4, "O2": -1.4, "O3": -1.41, "O4": -1.39, "O5": -1.36, "O6": -1.36}, "mean_basin_volumes_Å3": {"Fe": 8.8, "O": 11.7}}, "ground_state": {"method": "r²SCAN+U", "program": "our DFT code", "energy_above_hull_meV_per_atom": 40, "magnetic_order": "antiferromagnetic"}, "notes_on_the_results": {"notes": ["The remaining notes are on the crystal's structure and ground state.", "The lowest calculated mixture of competing phases rests on the fitted energy of Fe, with which that metal's compounds are usually off by 0.1 eV for each of its atoms, and seldom by over 0.3. Alloys and other metal-rich compounds of Fe are left out in r²SCAN+U, and one of them might lower the mixture."]}, "run_times": {"this_property": ["Our DFT code, r²SCAN+U single point with Bader charges (46 atoms, 100 k-points, spin-polarised): 5.8 min on 16 vCPUs (AMD EPYC)."]}}